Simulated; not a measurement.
{"formula": "Sc2MgFe", "space_group": "P4/mmm", "property": "magnetocrystalline anisotropy and orbital moments", "method": {"name": "r²SCAN with spin–orbit coupling, in the projected form, by second variation, summed by tetrahedra", "program": "dft", "known_error": "On 20 ferromagnetic metals in our tests, given their measured structures and orders, it had the measured easy direction for 16 and the anisotropy constant within a factor of two for 10, but another order can reverse its sign. r²SCAN has no unique form for spins that can tilt. On 60 random magnets with small cells, in the DFT code but with smearing, older PAW data and coarser k-meshes, the spin–orbit part in its multicollinear form, which we trust less, differed from the projected form's by a median of 21%, and had the other sign for 6. In the projected form, second variation came within 10% of self-consistent runs for 56 of the 58 of those that had both."}, "notes": ["The anisotropy is for 0 K, and includes the dipolar energy. We haven't tested the orbital moments against measurements.", "The remaining notes are on the crystal's structure and ground state.", "r²SCAN puts the magnetic metals Cr, Fe and Co too low in energy beside many of their compounds, so one that has been made can seem unstable, most of all where that element is among its competing phases.", "r²SCAN can give a metal moments that are too large, or that the real one lacks, and can choose the wrong order."], "values": {"anisotropy_constant_MJ_per_m3": 0.032, "anisotropy_energy_meV_per_magnetic_atom": 0.016, "easy_axis": "c", "direction_is_clear_of_the_k_point_error": true, "spin_magnetisation_T": 0.14, "orbital_moments_μB": {"spins along c": {"Sc": -0.002, "Fe": 0.051}, "spins along a": {"Sc": -0.004, "Fe": 0.053}}}, "structure": {"cell": {"a": 3.234, "c": 7.686}, "sites": [["Sc", "2g", 0, 0, 0.302], ["Mg", "1c", 0.5, 0.5, 0], ["Fe", "1d", 0.5, 0.5, 0.5]], "relaxed_in": "r²SCAN", "starting_structure": "a calculated one from the Alexandria database"}, "ground_state": {"method": "r²SCAN", "program": "dft", "energy_above_hull_meV_per_atom": 48, "magnetic_order": "ferromagnetic"}, "notes_on_the_results": {"notes": ["Spin–orbit coupling is added to the collinear state by second variation. In r²SCAN the spin moments within atomic spheres are Sc −0.32, Fe 2.20 μB. The magnetic atoms are taken to be those of Fe.", "The easy axis is c. Spins at right angles to it, along a, cost 0.0160 meV per magnetic atom more, so K = 0.0318 MJ/m³, to within about 0.0105 from the k-points and how they are summed.", "In meV per magnetic atom, the energy along a less that along c is made of +0.0243 from spin–orbit coupling in second variation with smearing, +0.0106 from removing the smearing and −0.0189 from the dipolar fields between the atoms (without a sample's shape). Half the change in each element's spin–orbit energy is Sc +0.0047, Mg +0.0008, Fe +0.0207. That splits what two elements cause together equally between them, and would add up to the first part if second order were exact.", "Orbital moments are means over a site's atoms, projected on orthogonalised (Löwdin) atomic orbitals, in second variation, and positive where parallel to the atom's spin.", "The anisotropy field 2|K|/M would be 0.59 T and the hardness 1.47, but no field, magnetic hardness or energy product is given as a value where μ₀M is under 0.2 T.", "The dipolar part is summed over the spin density of the run without spin–orbit coupling. It leaves out each atom's field on itself, taking an atom to be all the points that lie nearest to it. With touching spheres as the atoms, it would be −0.0175 meV per magnetic atom, in place of −0.0189.", "In its projected form, r²SCAN sees the spin density only along the direction that is being tested, so a tilt of the spins away from that direction has no exchange field.", "The finest k-mesh has 3,888 points. The directions' energies are summed on it by tetrahedra, which have no smearing but converge more slowly with the k-mesh. The density, the spin and orbital moments and the elements' shares have a Gaussian smearing of 0.1 eV. The PAW data and the cutoff, of 561 eV, are the defaults of the DFT code."]}, "run_times": {"this_property": ["r²SCAN single point (4 atoms, 486 k-points, spin-polarised): 28 s on 4 vCPUs (Intel Xeon).", "NumPy and SciPy, dipolar sum over the spin density: 3 s on 4 vCPUs (Intel Xeon).", "r²SCAN single point with force-theorem magnetic anisotropy, continued from the converged state (4 atoms, 486 k-points, 3,888-point k-mesh for the non-self-consistent bands, spin-polarised): 2.9 min on 4 vCPUs (Intel Xeon).", "Together these used 14 vCPU-minutes."]}}